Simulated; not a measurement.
{"formula": "WAl4", "space_group": "Cm", "property": "relaxed structure and ground state", "method": {"name": "PBE", "program": "dft", "in_general": "The crystal is relaxed with density functional theory in a plane-wave PAW code, using PBE, a GGA functional, with spin. DFT starts from a learned potential's guess (PET-MAD or PET-OMat) where that lies near the starting structure, and from the starting structure too where the guess goes far. A few collinear magnetic orders are tried wherever a moment survives, and the relaxation keeps the starting symmetry unless such an order lowers it. All this is at 0 K, for perfectly ordered crystals, without zero-point energy, spin–orbit coupling, a Hubbard U or long-range dispersion forces."}, "values": {"volume_Å3_per_atom": 16.19, "density_g_per_cm3": 5.98, "formation_energy_eV_per_atom": -0.146, "band_gap_eV": 0.0, "magnetic_order": "none"}, "structure": {"cell": {"a": 5.279, "b": 17.821, "c": 5.243, "beta": 99.98}, "sites": [["W", "2a", 0, 0, 0], ["W", "4b", 0.1611, 0.3632, 0.6623], ["Al", "2a", 0.4866, 0, 0.8411], ["Al", "2a", 0.8447, 0, 0.4804], ["Al", "4b", 0.1761, 0.1183, 0.7771], ["Al", "4b", 0.3058, 0.2353, 0.4106], ["Al", "4b", 0.3095, 0.3765, 0.1855], ["Al", "4b", 0.3319, 0.0771, 0.3053], ["Al", "4b", 0.4673, 0.25, 0.9207]], "relaxed_in": "PBE", "starting_structure": "a calculated one from the Materials Project", "before_relaxation": {"space_group": "Cm", "cell": {"a": 5.238, "b": 17.684, "c": 5.199, "beta": 99.7}, "sites": [["W", "2a", 0, 0, 0], ["W", "4b", 0.1607, 0.3634, 0.6632], ["Al", "2a", 0.486, 0, 0.8409], ["Al", "2a", 0.8436, 0, 0.4792], ["Al", "4b", 0.1753, 0.1183, 0.7773], ["Al", "4b", 0.2987, 0.2342, 0.4128], ["Al", "4b", 0.3148, 0.3754, 0.1868], ["Al", "4b", 0.3345, 0.077, 0.3039], ["Al", "4b", 0.4672, 0.2497, 0.9216]]}}, "notes_on_the_results": {"notes": ["Relaxed WAl₄: space group Cm, 15 atoms in the primitive cell, 16.19 Å³ per atom, 5.98 g/cm³", "Neighbours: W1 has 10 Al at 2.56 to 2.83 Å and 2 W at 3.34 Å. W2 has 11 Al at 2.56 to 2.85 Å and 1 W at 3.34 Å. Al1 and Al2 have 9 Al at 2.65 to 3.19 Å and 4 W at 2.69 to 2.85 Å. Al3 and Al5 have 3 W at 2.65 to 2.76 Å and 8 Al at 2.65 to 3.15 Å. Al4 has 8 Al at 2.68 to 2.99 Å and 2 W at 2.74 and 2.81 Å. Al6 has 2 W at 2.56 Å and 10 Al at 2.75 to 3.19 Å [distorted icosahedron]. Al7 has 9 Al at 2.64 to 3.07 Å and 2 W at 2.73 and 2.79 Å.", "Formation energy: −0.146 eV per atom, from bcc W (space group Im-3m) and fcc Al (space group Fm-3m).", "Magnetism: no moments survive from a start with parallel spins.", "Band gap (PBE): none, so it is a metal. The density of states at the Fermi level, averaged over about 0.1 eV, is 0.39 per eV per atom."]}, "run_times": {"this_calculation": ["PBE single point, 2 runs (15 atoms): 9 s (40 k-points, spin-polarised) and 9 s (162 k-points, light settings) on 4 vCPUs (AMD EPYC).", "PBE single point, 2 runs (15 atoms): 8 s (162 k-points, spin-polarised, light settings) and 17 s (400 k-points) on 16 vCPUs (AMD EPYC).", "PBE relaxation (15 atoms, 216 k-points, 6 steps): 10 s on 16 vCPUs (AMD EPYC).", "PBE single point with band energies (15 atoms, 224 k-points, bands at 346 k-points): 22 s on 16 vCPUs (AMD EPYC).", "Together these used 16 vCPU-minutes."]}}